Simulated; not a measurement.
{"material": "amorphous Si₁O₀.₄₄N₁.₀₄ on Ga₂AsP", "family": "amorphous insulators on silicon, germanium and other cubic channels", "design": {"channel": "Ga2AsP", "host": "Si", "guest": "Si", "share": 0.4, "nitrogen": 0.7}, "what": "one periodic stack of amorphous Si₁O₀.₄₄N₁.₀₄ and Ga₂AsP(001), with two interfaces", "formula": "Ga48As20N72O30P20Si63", "method": "A stack is periodic, with two abrupt interfaces on Ga₂AsP(001), and has no native oxide, interlayer, hydrogen or fixed charge. Both of the channel's faces end in Ga. The insulator has just enough extra anions to take the electrons of the faces' cut bonds. The channel is an unstrained, ordered cell of eight atoms, and not a random alloy. The insulator was melted and quenched between the faces by the learned potential PET-MAD, with every mass set to 25 u, under restraints that keep the channel whole, its back bonds free of anions, the anions apart and the film unpolarised. Then r²SCAN relaxed it for up to about eight steps at one k-point, with the channel's inner planes held, and lined up the two sides by the potentials at their atoms. The insulator's edges are medians over 5 cells of the glass alone, which PET-MAD quenched and r²SCAN relaxed. They are from PBE0 with 1/ε∞ of exact exchange, in one snapshot of PET-MAD's zero-point and 300 K vibrations. The channel's edges are HSE06's at r²SCAN's lattice, with the valence edge raised as spin–orbit coupling raises r²SCAN's. The code is our DFT code, but for the channel's lattice and spin–orbit shift and the glass's ε∞, which are VASP's.", "check_against_measurements": {"summary": "This method failed its check, against internal photoemission from one group on 12 channels and photoemission from seven groups on silicon. Between channels, a change in the insulator's conduction edge over the channel's valence edge was 0.68 eV off (root mean square), where 0.5 was allowed and predicting no change gives 0.70. A change of insulator was 0.69 eV off for electrons, against 0.64, and 0.87 for holes, against 0.92. Without silica, both were about twice as far off as predicting no change. Against internal photoemission, the conduction edges of insulators other than silica lay 0.5 eV too low on silicon, on average, and 0.5 eV too high on germanium. Barriers for holes were 0.7 eV too high on average, and Al₂O₃'s and HfO₂'s on silicon 0.9 to 2.3 eV too high. Nine of the alloy channels weren't compared, SiGe among them. The channel's gap, which the barrier for electrons subtracts, is unchecked, as are the density, the permittivity and the bonds.", "properties": {}}, "caveats": ["The potential feels no long-range field, and it sets where the ions near the interface end up, and so the interface's dipole. Melting eight pairs again in r²SCAN moved their mean barriers by up to 0.7 eV, and the standard errors leave that out.", "A stack has a gap if r²SCAN gives it over 0.3 eV at its one k-point. The others are averaged in, and the mean is unsound if they are the majority.", "By our own rule, a cell is partly crystallised if its cations' strongest Bragg peak is over half a perfect crystal's. Glassy ones have 0.15 to 0.4 of it, and some lie between.", "The hybrid's gaps of these glasses can miss those of real films by about 2 eV either way. Silica's is 9.9 eV against a measured 8.9 (Afanas'ev and Stesmans, 2000)."], "this_stack": {"electron_barrier_ev": 2.446, "hole_barrier_ev": 1.527, "r2scan_gap_at_one_k_point_ev": 0.017}, "mean_of_all_stacks": {"electron_barrier_ev": 2.354, "hole_barrier_ev": 1.619, "percent_with_a_gap": 60.0}, "partly_crystallised": false, "strongest_bragg_peak_of_the_cations": 0.18, "mean_atom_of_the_channel_faces": {"bonds_to_insulator_anions": 1.75, "bonds_to_insulator_cations": 0.312, "bonds_along_the_face": 0.0, "share_with_under_four_bonds": 0.25}, "largest_force_left_ev_angstrom": 0.061, "quench_ps": 13.8, "structure_from_learned_potential": {"lattice_angstrom": [[11.115, 0.0, 0.0], [0.0, 11.115, 0.0], [0.0, 0.0, 32.909]], "sites_fractional": [["Ga", 0.9732, 0.9899, 0.422], ["Ga", 0.2713, 0.3075, 0.4101], ["Ga", 0.0138, 0.5305, 0.4283], ["Ga", 0.2276, 0.7368, 0.418], ["Ga", 0.5227, 0.0332, 0.4239], ["Ga", 0.7362, 0.248, 0.4245], ["Ga", 0.4769, 0.4878, 0.4304], ["Ga", 0.7875, 0.795, 0.4254], ["P", 0.116, 0.3965, 0.3758], ["As", 0.3732, 0.1353, 0.3814], ["P", 0.119, 0.881, 0.3814], ["As", 0.3864, 0.6348, 0.3823], ["P", 0.6131, 0.3757, 0.382], ["As", 0.8792, 0.1399, 0.3805], ["P", 0.6335, 0.8888, 0.3825], ["As", 0.8747, 0.634, 0.384], ["Ga", 0.0089, 0.2561, 0.3365], ["Ga", 0.2466, 0.0045, 0.3388], ["Ga", 0.0037, 0.7486, 0.3377], ["Ga", 0.2537, 0.5105, 0.3369], ["Ga", 0.5072, 0.2523, 0.3372], ["Ga", 0.7505, 0.0065, 0.3384], ["Ga", 0.5145, 0.7605, 0.3394], ["Ga", 0.7402, 0.498, 0.3406], ["P", 0.125, 0.125, 0.2955], ["As", 0.375, 0.375, 0.2955], ["P", 0.125, 0.625, 0.2955], ["As", 0.375, 0.875, 0.2955], ["P", 0.625, 0.125, 0.2955], ["As", 0.875, 0.375, 0.2955], ["P", 0.625, 0.625, 0.2955], ["As", 0.875, 0.875, 0.2955], ["Ga", 0.0044, 0.0, 0.2533], ["Ga", 0.2456, 0.25, 0.2533], ["Ga", 0.0044, 0.5, 0.2533], ["Ga", 0.2456, 0.75, 0.2533], ["Ga", 0.5044, 0.0, 0.2533], ["Ga", 0.7456, 0.25, 0.2533], ["Ga", 0.5044, 0.5, 0.2533], ["Ga", 0.7456, 0.75, 0.2533], ["P", 0.125, 0.375, 0.2111], ["As", 0.375, 0.125, 0.2111], ["P", 0.125, 0.875, 0.2111], ["As", 0.375, 0.625, 0.2111], ["P", 0.625, 0.375, 0.2111], ["As", 0.875, 0.125, 0.2111], ["P", 0.625, 0.875, 0.2111], ["As", 0.875, 0.625, 0.2111], ["Ga", 0.0044, 0.25, 0.1689], ["Ga", 0.2456, 0.0, 0.1689], ["Ga", 0.0044, 0.75, 0.1689], ["Ga", 0.2456, 0.5, 0.1689], ["Ga", 0.5044, 0.25, 0.1689], ["Ga", 0.7456, 0.0, 0.1689], ["Ga", 0.5044, 0.75, 0.1689], ["Ga", 0.7456, 0.5, 0.1689], ["P", 0.125, 0.125, 0.1267], ["As", 0.375, 0.375, 0.1267], ["P", 0.125, 0.625, 0.1267], ["As", 0.375, 0.875, 0.1267], ["P", 0.625, 0.125, 0.1267], ["As", 0.875, 0.375, 0.1267], ["P", 0.625, 0.625, 0.1267], ["As", 0.875, 0.875, 0.1267], ["Ga", 0.0135, 0.9912, 0.0854], ["Ga", 0.258, 0.2394, 0.085], ["Ga", 0.01, 0.5015, 0.0828], ["Ga", 0.2545, 0.7409, 0.082], ["Ga", 0.5065, 0.0016, 0.0836], ["Ga", 0.7436, 0.249, 0.0831], ["Ga", 0.5108, 0.5016, 0.0825], ["Ga", 0.7532, 0.7414, 0.0823], ["P", 0.1545, 0.3794, 0.0466], ["As", 0.3874, 0.1251, 0.0384], ["P", 0.1306, 0.8673, 0.0422], ["As", 0.3881, 0.6201, 0.037], ["P", 0.6352, 0.3826, 0.0395], ["As", 0.8779, 0.1104, 0.0443], ["P", 0.6292, 0.8736, 0.0415], ["As", 0.8934, 0.6313, 0.0374], ["Ga", 0.0058, 0.2653, 0.02], ["Ga", 0.2634, 0.977, 0.0014], ["Ga", 0.0161, 0.767, 0.9885], ["Ga", 0.2652, 0.487, 0.9902], ["Ga", 0.4956, 0.2832, 0.9959], ["Ga", 0.7816, 0.9566, 0.0012], ["Ga", 0.5054, 0.7662, 0.9955], ["Ga", 0.7962, 0.4767, 0.9975], ["N", 0.4367, 0.9384, 0.4627], ["O", 0.8277, 0.9752, 0.8012], ["N", 0.7875, 0.0607, 0.7304], ["N", 0.4662, 0.4966, 0.7562], ["O", 0.0937, 0.302, 0.7087], ["O", 0.2033, 0.8732, 0.479], ["N", 0.0358, 0.3606, 0.6304], ["N", 0.6634, 0.2361, 0.5858], ["O", 0.4446, 0.225, 0.7911], ["N", 0.6428, 0.5968, 0.8891], ["N", 0.4437, 0.2695, 0.7123], ["Si", 0.3008, 0.2379, 0.589], ["Si", 0.8697, 0.9234, 0.7182], ["Si", 0.3179, 0.9599, 0.4951], ["N", 0.8442, 0.8716, 0.5523], ["N", 0.9967, 0.4046, 0.9012], ["Si", 0.8006, 0.2229, 0.5606], ["Si", 0.4574, 0.084, 0.8079], ["Si", 0.9592, 0.9057, 0.7957], ["Si", 0.72, 0.0532, 0.7803], ["O", 0.5517, 0.8221, 0.8619], ["N", 0.5877, 0.9787, 0.5977], ["N", 0.3676, 0.1076, 0.5949], ["O", 0.4294, 0.9783, 0.9082], ["O", 0.9153, 0.8985, 0.6723], ["Si", 0.4267, 0.5961, 0.7948], ["N", 0.2152, 0.8111, 0.8225], ["O", 0.469, 0.4053, 0.8902], ["Si", 0.697, 0.4229, 0.4894], ["Si", 0.5337, 0.2703, 0.5521], ["O", 0.7009, 0.1885, 0.8012], ["N", 0.7482, 0.555, 0.7514], ["N", 0.6617, 0.9487, 0.5015], ["Si", 0.5759, 0.8264, 0.8118], ["Si", 0.7303, 0.2357, 0.8485], ["N", 0.7819, 0.0209, 0.6233], ["N", 0.5778, 0.6767, 0.7017], ["Si", 0.897, 0.363, 0.9384], ["N", 0.5492, 0.7307, 0.5122], ["Si", 0.1848, 0.4778, 0.7958], ["N", 0.1982, 0.0511, 0.9548], ["Si", 0.1218, 0.1294, 0.5239], ["Si", 0.9865, 0.291, 0.6756], ["Si", 0.4648, 0.0275, 0.5688], ["O", 0.2683, 0.3195, 0.6295], ["O", 0.2476, 0.4834, 0.5223], ["N", 0.7927, 0.4746, 0.9388], ["O", 0.9928, 0.5649, 0.5493], ["N", 0.4104, 0.9018, 0.538], ["Si", 0.3667, 0.3368, 0.9165], ["N", 0.1028, 0.8157, 0.9406], ["Si", 0.6335, 0.7479, 0.897], ["Si", 0.1065, 0.9568, 0.9231], ["Si", 0.8462, 0.6449, 0.6288], ["N", 0.6279, 0.1425, 0.4498], ["O", 0.5148, 0.5429, 0.8286], ["Si", 0.8618, 0.5046, 0.5534], ["Si", 0.015, 0.5305, 0.8682], ["O", 0.7419, 0.0144, 0.9423], ["N", 0.12, 0.636, 0.8801], ["O", 0.3122, 0.7025, 0.5095], ["N", 0.7826, 0.7989, 0.7265], ["Si", 0.5707, 0.295, 0.6907], ["N", 0.8153, 0.3466, 0.4658], ["N", 0.8192, 0.5952, 0.6762], ["O", 0.0911, 0.1941, 0.8689], ["N", 0.9063, 0.3507, 0.5454], ["N", 0.7493, 0.5328, 0.5214], ["Si", 0.4962, 0.109, 0.8778], ["N", 0.6597, 0.1865, 0.6683], ["Si", 0.7124, 0.7171, 0.685], ["N", 0.9209, 0.7566, 0.803], ["O", 0.8297, 0.2317, 0.9288], ["N", 0.3987, 0.3431, 0.5655], ["Si", 0.0811, 0.6376, 0.5808], ["Si", 0.8003, 0.178, 0.6945], ["N", 0.5499, 0.7779, 0.9389], ["Si", 0.3247, 0.8457, 0.7874], ["N", 0.6419, 0.1532, 0.8839], ["N", 0.5202, 0.1278, 0.5306], ["Si", 0.7974, 0.8707, 0.5012], ["O", 0.7737, 0.1503, 0.5188], ["N", 0.9357, 0.1466, 0.6685], ["O", 0.3649, 0.857, 0.9723], ["N", 0.2083, 0.9898, 0.8842], ["N", 0.5814, 0.9819, 0.793], ["N", 0.7616, 0.7368, 0.4776], ["N", 0.9288, 0.367, 0.9877], ["N", 0.9916, 0.6984, 0.6193], ["N", 0.9649, 0.0002, 0.9041], ["Si", 0.953, 0.3288, 0.4906], ["N", 0.8736, 0.5887, 0.862], ["Si", 0.1976, 0.9603, 0.8345], ["Si", 0.5869, 0.549, 0.7277], ["Si", 0.1776, 0.4329, 0.6358], ["O", 0.257, 0.8457, 0.7438], ["O", 0.6062, 0.3384, 0.5154], ["Si", 0.6578, 0.1115, 0.6206], ["N", 0.855, 0.3322, 0.7005], ["N", 0.1662, 0.6007, 0.9676], ["N", 0.0204, 0.9457, 0.6084], ["N", 0.1451, 0.8225, 0.6741], ["N", 0.6097, 0.525, 0.4629], ["N", 0.7425, 0.7654, 0.6313], ["Si", 0.7858, 0.4726, 0.7065], ["Si", 0.8254, 0.7295, 0.8441], ["N", 0.0901, 0.4325, 0.8337], ["O", 0.0544, 0.0019, 0.5314], ["N", 0.0483, 0.9994, 0.8245], ["N", 0.151, 0.6391, 0.4601], ["Si", 0.6446, 0.1023, 0.4995], ["N", 0.8749, 0.8532, 0.9703], ["Si", 0.7041, 0.1578, 0.9323], ["N", 0.3185, 0.4243, 0.4467], ["N", 0.0073, 0.9127, 0.7453], ["Si", 0.9268, 0.0621, 0.6247], ["O", 0.2368, 0.3652, 0.8965], ["O", 0.1997, 0.485, 0.6816], ["Si", 0.4119, 0.8293, 0.9241], ["O", 0.1006, 0.517, 0.7553], ["O", 0.2503, 0.0897, 0.5017], ["Si", 0.2395, 0.6896, 0.853], ["N", 0.7038, 0.388, 0.8607], ["O", 0.8677, 0.1793, 0.8516], ["Si", 0.769, 0.5105, 0.8903], ["Si", 0.5714, 0.477, 0.8662], ["Si", 0.7299, 0.8936, 0.6004], ["O", 0.8166, 0.5332, 0.5985], ["N", 0.1012, 0.7662, 0.5479], ["Si", 0.1753, 0.7441, 0.5023], ["Si", 0.4238, 0.7116, 0.5411], ["Si", 0.0021, 0.8934, 0.5598], ["N", 0.3741, 0.3696, 0.9667], ["N", 0.4502, 0.7553, 0.7901], ["Si", 0.1319, 0.8597, 0.7208], ["N", 0.8864, 0.9112, 0.4589], ["O", 0.608, 0.1972, 0.9653], ["N", 0.1949, 0.5325, 0.5961], ["N", 0.4302, 0.5976, 0.5713], ["Si", 0.8472, 0.9117, 0.9234], ["N", 0.1531, 0.2301, 0.5632], ["N", 0.0568, 0.4276, 0.4716], ["Si", 0.1672, 0.4188, 0.7248], ["N", 0.7806, 0.8112, 0.8886], ["N", 0.9218, 0.1708, 0.5872], ["N", 0.2835, 0.584, 0.8151], ["Si", 0.7888, 0.7008, 0.7676], ["N", 0.6376, 0.4269, 0.6986], ["Si", 0.0208, 0.2861, 0.5842], ["Si", 0.11, 0.3365, 0.8746], ["Si", 0.1779, 0.6884, 0.9269], ["Si", 0.4096, 0.3369, 0.7561], ["Si", 0.3291, 0.4909, 0.5646], ["Si", 0.2032, 0.4852, 0.4765], ["Si", 0.0258, 0.8349, 0.6452], ["Si", 0.9837, 0.0948, 0.8617], ["O", 0.0275, 0.1997, 0.4926], ["Si", 0.6614, 0.6378, 0.4948], ["N", 0.314, 0.7335, 0.8993], ["N", 0.3871, 0.1863, 0.9051], ["N", 0.2609, 0.3746, 0.7643], ["N", 0.7006, 0.737, 0.8095], ["Si", 0.5291, 0.8782, 0.5], ["N", 0.3284, 0.9957, 0.8046], ["Si", 0.2991, 0.0668, 0.9162]]}, "structure_after_r2scan": {"lattice_angstrom": [[11.115, 0.0, 0.0], [0.0, 11.115, 0.0], [0.0, 0.0, 32.909]], "sites_fractional": [["Ga", 0.9638, 0.9829, 0.4233], ["Ga", 0.2597, 0.2992, 0.4111], ["Ga", 0.0064, 0.5239, 0.4284], ["Ga", 0.2206, 0.7345, 0.4207], ["Ga", 0.5109, 0.0228, 0.4231], ["Ga", 0.7234, 0.2393, 0.4245], ["Ga", 0.4653, 0.4798, 0.4296], ["Ga", 0.7778, 0.7882, 0.4251], ["P", 0.1103, 0.3934, 0.3754], ["As", 0.3663, 0.1315, 0.3811], ["P", 0.1126, 0.8771, 0.3825], ["As", 0.3789, 0.6331, 0.3834], ["P", 0.6059, 0.3711, 0.3818], ["As", 0.8734, 0.1358, 0.3815], ["P", 0.6282, 0.8845, 0.382], ["As", 0.8686, 0.6292, 0.384], ["Ga", 0.0044, 0.2515, 0.3367], ["Ga", 0.2416, 0.9999, 0.3389], ["Ga", 0.0003, 0.7451, 0.3382], ["Ga", 0.2501, 0.5075, 0.3375], ["Ga", 0.5025, 0.2477, 0.337], ["Ga", 0.7471, 0.0033, 0.3385], ["Ga", 0.5103, 0.756, 0.3395], ["Ga", 0.7362, 0.4943, 0.3407], ["P", 0.125, 0.125, 0.2955], ["As", 0.375, 0.375, 0.2955], ["P", 0.125, 0.625, 0.2955], ["As", 0.375, 0.875, 0.2955], ["P", 0.625, 0.125, 0.2955], ["As", 0.875, 0.375, 0.2955], ["P", 0.625, 0.625, 0.2955], ["As", 0.875, 0.875, 0.2955], ["Ga", 0.0044, 0.0, 0.2533], ["Ga", 0.2456, 0.25, 0.2533], ["Ga", 0.0044, 0.5, 0.2533], ["Ga", 0.2456, 0.75, 0.2533], ["Ga", 0.5044, 0.0, 0.2533], ["Ga", 0.7456, 0.25, 0.2533], ["Ga", 0.5044, 0.5, 0.2533], ["Ga", 0.7456, 0.75, 0.2533], ["P", 0.125, 0.375, 0.2111], ["As", 0.375, 0.125, 0.2111], ["P", 0.125, 0.875, 0.2111], ["As", 0.375, 0.625, 0.2111], ["P", 0.625, 0.375, 0.2111], ["As", 0.875, 0.125, 0.2111], ["P", 0.625, 0.875, 0.2111], ["As", 0.875, 0.625, 0.2111], ["Ga", 0.0044, 0.25, 0.1689], ["Ga", 0.2456, 0.0, 0.1689], ["Ga", 0.0044, 0.75, 0.1689], ["Ga", 0.2456, 0.5, 0.1689], ["Ga", 0.5044, 0.25, 0.1689], ["Ga", 0.7456, 0.0, 0.1689], ["Ga", 0.5044, 0.75, 0.1689], ["Ga", 0.7456, 0.5, 0.1689], ["P", 0.125, 0.125, 0.1267], ["As", 0.375, 0.375, 0.1267], ["P", 0.125, 0.625, 0.1267], ["As", 0.375, 0.875, 0.1267], ["P", 0.625, 0.125, 0.1267], ["As", 0.875, 0.375, 0.1267], ["P", 0.625, 0.625, 0.1267], ["As", 0.875, 0.875, 0.1267], ["Ga", 0.0104, 0.9935, 0.0856], ["Ga", 0.257, 0.238, 0.0853], ["Ga", 0.0086, 0.5017, 0.0831], ["Ga", 0.2507, 0.7411, 0.0826], ["Ga", 0.5046, 0.0014, 0.0839], ["Ga", 0.7428, 0.2479, 0.083], ["Ga", 0.5092, 0.4994, 0.083], ["Ga", 0.7512, 0.7413, 0.0823], ["P", 0.1502, 0.376, 0.0468], ["As", 0.3797, 0.1183, 0.0384], ["P", 0.1219, 0.8641, 0.0432], ["As", 0.3803, 0.6168, 0.0371], ["P", 0.6274, 0.3767, 0.0395], ["As", 0.8722, 0.107, 0.0431], ["P", 0.6208, 0.8695, 0.042], ["As", 0.8859, 0.6254, 0.0369], ["Ga", 0.0004, 0.2631, 0.0199], ["Ga", 0.253, 0.9703, 0.0016], ["Ga", 0.9964, 0.7699, 0.9912], ["Ga", 0.2622, 0.4714, 0.9912], ["Ga", 0.4869, 0.2726, 0.9965], ["Ga", 0.7667, 0.9553, 0.0009], ["Ga", 0.4948, 0.7635, 0.9956], ["Ga", 0.7831, 0.4703, 0.9976], ["N", 0.4202, 0.9258, 0.4608], ["O", 0.8073, 0.9625, 0.8008], ["N", 0.7653, 0.0468, 0.7297], ["N", 0.4457, 0.4827, 0.7561], ["O", 0.0706, 0.2879, 0.7095], ["O", 0.189, 0.8587, 0.4784], ["N", 0.0189, 0.345, 0.6302], ["N", 0.6465, 0.2234, 0.5854], ["O", 0.4256, 0.2105, 0.7903], ["N", 0.6245, 0.5846, 0.8887], ["N", 0.4214, 0.2581, 0.7112], ["Si", 0.2848, 0.2258, 0.5881], ["Si", 0.8477, 0.9103, 0.7175], ["Si", 0.303, 0.9482, 0.4938], ["N", 0.8256, 0.8608, 0.5523], ["N", 0.9779, 0.3918, 0.9015], ["Si", 0.7839, 0.2107, 0.5601], ["Si", 0.4379, 0.0702, 0.8078], ["Si", 0.9385, 0.8929, 0.7951], ["Si", 0.6995, 0.0399, 0.7798], ["O", 0.5318, 0.8093, 0.8621], ["N", 0.5715, 0.9664, 0.5956], ["N", 0.3539, 0.0965, 0.5945], ["O", 0.4123, 0.9673, 0.9079], ["O", 0.8934, 0.8814, 0.672], ["Si", 0.4062, 0.5827, 0.7946], ["N", 0.1956, 0.797, 0.8235], ["O", 0.4488, 0.3928, 0.8889], ["Si", 0.6832, 0.413, 0.4892], ["Si", 0.5178, 0.26, 0.5514], ["O", 0.6826, 0.1751, 0.8012], ["N", 0.7237, 0.5442, 0.7498], ["N", 0.6439, 0.9386, 0.5005], ["Si", 0.5548, 0.8133, 0.8119], ["Si", 0.7126, 0.2231, 0.8482], ["N", 0.7632, 0.0071, 0.6234], ["N", 0.5596, 0.6621, 0.7015], ["Si", 0.8793, 0.3522, 0.9391], ["N", 0.5341, 0.7186, 0.5121], ["Si", 0.1654, 0.4633, 0.7959], ["N", 0.1817, 0.0406, 0.9552], ["Si", 0.105, 0.1164, 0.523], ["Si", 0.9669, 0.277, 0.6751], ["Si", 0.4486, 0.0162, 0.5672], ["O", 0.2511, 0.3056, 0.6289], ["O", 0.2306, 0.4732, 0.5231], ["N", 0.774, 0.4627, 0.9391], ["O", 0.9779, 0.5517, 0.5493], ["N", 0.3941, 0.8914, 0.5364], ["Si", 0.3504, 0.324, 0.9167], ["N", 0.0892, 0.803, 0.9432], ["Si", 0.6162, 0.7362, 0.8967], ["Si", 0.0899, 0.9447, 0.924], ["Si", 0.8282, 0.6308, 0.6276], ["N", 0.614, 0.1338, 0.4492], ["O", 0.4953, 0.5314, 0.8283], ["Si", 0.8471, 0.4914, 0.5528], ["Si", 0.9975, 0.5174, 0.869], ["O", 0.7243, 0.0032, 0.9414], ["N", 0.104, 0.6221, 0.8821], ["O", 0.2967, 0.6896, 0.51], ["N", 0.7585, 0.7852, 0.726], ["Si", 0.5489, 0.281, 0.6897], ["N", 0.8013, 0.3357, 0.4662], ["N", 0.7993, 0.5818, 0.6752], ["O", 0.073, 0.1809, 0.8691], ["N", 0.8905, 0.3378, 0.545], ["N", 0.7363, 0.5238, 0.5208], ["Si", 0.4785, 0.0976, 0.8775], ["N", 0.6385, 0.1731, 0.6676], ["Si", 0.6957, 0.7038, 0.6832], ["N", 0.8986, 0.7435, 0.8021], ["O", 0.8137, 0.2201, 0.9305], ["N", 0.3828, 0.3322, 0.5653], ["Si", 0.0647, 0.6249, 0.581], ["Si", 0.7795, 0.1641, 0.6935], ["N", 0.5356, 0.7683, 0.939], ["Si", 0.3033, 0.8317, 0.7876], ["N", 0.6239, 0.1428, 0.8839], ["N", 0.503, 0.1185, 0.5295], ["Si", 0.7806, 0.8625, 0.5006], ["O", 0.7571, 0.1377, 0.5186], ["N", 0.9159, 0.1326, 0.6683], ["O", 0.3524, 0.8491, 0.9727], ["N", 0.1897, 0.9765, 0.8845], ["N", 0.5613, 0.9687, 0.7931], ["N", 0.746, 0.7288, 0.4768], ["N", 0.917, 0.3617, 0.9881], ["N", 0.9725, 0.6854, 0.619], ["N", 0.9487, 0.9866, 0.9046], ["Si", 0.9393, 0.3181, 0.49], ["N", 0.8569, 0.5766, 0.8624], ["Si", 0.1779, 0.9464, 0.835], ["Si", 0.5676, 0.5323, 0.7284], ["Si", 0.16, 0.4184, 0.6356], ["O", 0.2335, 0.831, 0.7446], ["O", 0.5928, 0.3291, 0.5155], ["Si", 0.639, 0.0979, 0.6194], ["N", 0.8341, 0.319, 0.6993], ["N", 0.1671, 0.5862, 0.968], ["N", 0.0018, 0.9327, 0.6085], ["N", 0.1247, 0.8084, 0.674], ["N", 0.5968, 0.5148, 0.4627], ["N", 0.7228, 0.751, 0.6302], ["Si", 0.7649, 0.4583, 0.7048], ["Si", 0.8054, 0.7154, 0.844], ["N", 0.074, 0.4196, 0.8348], ["O", 0.038, 0.9889, 0.5312], ["N", 0.0281, 0.9844, 0.8247], ["N", 0.1384, 0.6279, 0.4601], ["Si", 0.6278, 0.0922, 0.4987], ["N", 0.8576, 0.8475, 0.9709], ["Si", 0.6879, 0.1466, 0.932], ["N", 0.3084, 0.416, 0.4474], ["N", 0.9846, 0.8993, 0.7448], ["Si", 0.9079, 0.0492, 0.6241], ["O", 0.2159, 0.3499, 0.8997], ["O", 0.1803, 0.4687, 0.6819], ["Si", 0.3975, 0.8191, 0.924], ["O", 0.0797, 0.5016, 0.7558], ["O", 0.2324, 0.0763, 0.5003], ["Si", 0.2219, 0.6756, 0.8535], ["N", 0.6853, 0.3762, 0.8604], ["O", 0.8489, 0.1649, 0.8524], ["Si", 0.751, 0.4981, 0.8904], ["Si", 0.553, 0.465, 0.8657], ["Si", 0.713, 0.8816, 0.5986], ["O", 0.8006, 0.5175, 0.5981], ["N", 0.0845, 0.754, 0.548], ["Si", 0.1595, 0.7304, 0.5026], ["Si", 0.4093, 0.698, 0.5411], ["Si", 0.9846, 0.8809, 0.5597], ["N", 0.3662, 0.3564, 0.9669], ["N", 0.4295, 0.7417, 0.7901], ["Si", 0.1106, 0.8462, 0.7204], ["N", 0.8735, 0.9039, 0.4596], ["O", 0.5948, 0.1829, 0.9663], ["N", 0.1782, 0.5203, 0.5968], ["N", 0.4134, 0.5882, 0.573], ["Si", 0.8291, 0.9002, 0.9232], ["N", 0.1367, 0.2157, 0.5629], ["N", 0.0449, 0.4153, 0.4711], ["Si", 0.1463, 0.4039, 0.725], ["N", 0.7629, 0.7992, 0.8884], ["N", 0.9041, 0.1575, 0.5868], ["N", 0.2638, 0.5701, 0.8152], ["Si", 0.7677, 0.6899, 0.7676], ["N", 0.6163, 0.4134, 0.6981], ["Si", 0.004, 0.2719, 0.5836], ["Si", 0.0918, 0.3232, 0.8756], ["Si", 0.1654, 0.678, 0.9276], ["Si", 0.3888, 0.322, 0.7556], ["Si", 0.3133, 0.4802, 0.5653], ["Si", 0.1917, 0.4737, 0.4766], ["Si", 0.0057, 0.8214, 0.645], ["Si", 0.9658, 0.0811, 0.8619], ["O", 0.0111, 0.1872, 0.492], ["Si", 0.6481, 0.6279, 0.4941], ["N", 0.2971, 0.7236, 0.8997], ["N", 0.3697, 0.1741, 0.905], ["N", 0.241, 0.3604, 0.7643], ["N", 0.6795, 0.7237, 0.8095], ["Si", 0.5125, 0.8656, 0.4986], ["N", 0.3092, 0.9812, 0.8051], ["Si", 0.2812, 0.0548, 0.9159]]}, "definitions": "The barrier for holes is the channel's valence edge less the insulator's, and that for electrons is the insulator's conduction edge less the channel's. By our own rule, the glass's valence edge passes over one filled level for every 20 anions, which in oxides usually puts it 0.2 to 0.7 eV under the highest, and with nitrogen can put it further. Its conduction edge passes over up to as many empty levels that are spread over fewer than ten atoms.", "run_times": ["r²SCAN and HSE06 on the channel's crystal in our DFT code (8 atoms): 49 s on 16 vCPUs (AMD EPYC).", "melt, quench and vibrations of the glass with PET-MAD, 6 runs (129 atoms): 2,822 to 3,154 s each on 4 vCPUs (AMD EPYC).", "r²SCAN relaxation of the glass in our DFT code, 5 runs (129 atoms): 83 to 142 s each on 16 vCPUs (AMD EPYC, Intel Xeon).", "levels of the glass in our DFT code, once with HSE06 and twice with dielectric-dependent PBE0, 5 runs (129 atoms): 141 to 441 s each on 16 vCPUs (AMD EPYC, Intel Xeon).", "r²SCAN relaxation of the glass in our DFT code, with no result: 363 s on 16 vCPUs (Intel Xeon).", "melt and quench of the insulator on the channel with PET-MAD, 10 runs (253 atoms): 692 to 1,811 s each on 16 vCPUs (AMD EPYC, Intel Xeon).", "r²SCAN relaxation of the stack in our DFT code, 10 runs (253 atoms): 152 to 381 s each on 16 vCPUs (AMD EPYC, Intel Xeon)."]}